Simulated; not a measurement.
{"formula": "TiV4Al5", "space_group": "P4/mmm", "property": "orbital make-up of the electronic states", "method": {"name": "r²SCAN, with Löwdin's projections of the states", "program": "our DFT code", "known_error": "In our tests on 61 crystals, our DFT code and VASP agreed within 0.05 eV on a centre and 1 point on a share nine times in ten, but another choice of orbitals often changes a share by 10 to 60% of itself, and typically moves a centre by 0.1 eV, or by 0.3 for an early metal's d and 0.7 for a metal's p."}, "notes": ["Our DFT code projects the states on free atoms' orbitals, made orthogonal by Löwdin's method, and our own script averages over energy, so counts and shares are approximate.", "A shell's centre is the mean energy of the middle 80% of its filled states, over all its element's atoms, and its marks are the means around their 10% and 90% points. Its count includes its share of the bonds, so a formally empty shell has one too.", "Energies are from the Fermi level, and states are counted down to −17 eV. A shell may have gaps between its marks, so its centre is a mean and needn't be a level. Weight in a distant band can pull a mark far out, and the centre too.", "Densities of states are of both spins, and are converged to about 5%, except beside narrow peaks and in dips. Those at the Fermi level are averaged over about 0.1 eV, so beside a steep edge they take in its tail.", "The rest of the states lies in shells that aren't named, such as most elements' outer s, or in no orbital, as between the atoms. Most metals' empty p shells aren't projected on, so their neighbours' counts and shares take in part of that weight."], "caution": "The crystal's structure or ground state is in some doubt; see the notes after the results.", "values": {"filled_shells": {"Ti 3d": {"electrons_per_atom": 3.0, "centre_eV": -1.48, "lower_mark_eV": -3.9, "upper_mark_eV": -0.3}, "V 3d": {"electrons_per_atom": 4.0, "centre_eV": -1.81, "lower_mark_eV": -3.9, "upper_mark_eV": -0.5}, "Al 3p": {"electrons_per_atom": 2.4, "centre_eV": -3.55, "lower_mark_eV": -7.3, "upper_mark_eV": -1.2}}, "states_at_the_fermi_level_per_eV_per_atom": 0.49, "mean_states_per_eV_per_atom_in_ranges_from_the_fermi_level": {"−1.5 to 0 eV": 0.68, "−0.3 to 0 eV": 0.41, "0 to 0.3 eV": 0.66, "0 to 1.5 eV": 0.9}, "shares_at_the_fermi_level_percent": {"V 3d": 62, "Ti 3d": 15, "Al 3p": 12, "the rest": 11}, "states_at_the_fermi_level_per_eV_per_atom_of_its_element": {"Ti 3d": 0.72, "V 3d": 0.77, "Al 3p": 0.12}}, "structure": {"cell": {"a": 2.709, "c": 20.119}, "sites": [["Ti", "1a", 0, 0, 0], ["V", "2g", 0, 0, 0.2015], ["V", "2g", 0, 0, 0.4029], ["Al", "1d", 0.5, 0.5, 0.5], ["Al", "2h", 0.5, 0.5, 0.1042], ["Al", "2h", 0.5, 0.5, 0.3022]], "relaxed_in": "r²SCAN", "starting_structure": "a calculated one from the Alexandria database"}, "ground_state": {"method": "r²SCAN", "program": "our DFT code", "energy_above_hull_meV_per_atom": 54, "magnetic_order": "antiferromagnetic"}, "notes_on_the_results": {"notes": ["Within 1.5 eV of the Fermi level the density of states, per eV and atom and averaged over about 0.1 eV, is highest (1.17) at the upper end of that range. Within 1.5 eV of the Fermi level it is lowest (0.38) at −0.15 eV.", "The remaining notes are on the crystal's structure and ground state.", "Only some starts reach its moments, and DFT often gives such a metal moments that the real one lacks, so this one's may not be real."]}, "run_times": {"this_property": ["Our DFT code, r²SCAN single point with density of states (20 atoms, 9×9×9 k-mesh, 17×17×17 k-mesh for the density of states, spin-polarised): 1.8 min on 16 vCPUs (AMD EPYC)."]}}